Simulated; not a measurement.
{"film": "amorphous In–Ga–Zn oxide (In:Ga:Zn = 1:2:1)", "defect": "an oxygen vacancy", "method": "Plane-wave PAW DFT in VASP 6.6.1, with the potentials In_d, Ga_d_GW, Zn, O and H, at 450 eV, in a periodic amorphous cell of about 72 metal atoms, made self-consistent at the one k-point (¼, ¼, ¼). Each run begins with a rough one in PBEsol, which in a charged cell gives a BRMIX warning, as it starts from neutral atoms. Every run is a single point at a structure that r²SCAN relaxed in our DFT code, in a cell that a learned potential had quenched. A defect's structure is a minimum from a search about one site. It needn't be the lowest there, nor its charge the stable one. The cell has one defect for about 100 O, and a uniform background cancels any charge. Its O are matched to the perfect film's by the least movement, which also names any vacant site, and a distance from the defect is from the nearest of that site and its H. The O K edge is the absorption of X-rays by one O's 1s electron, in the dipole approximation, as the mean of three polarisations. The cell is made self-consistent, without spin, with a whole 1s electron or half of one taken from that O and from the cell, in the meta-GGA r²SCAN or LAK. With that density held, the empty levels are found at four special k-points. A line's energy is its level, plus the cost in total energy of the whole hole in the same functional, plus one constant for each method, which puts crystalline ZnO's highest peak at 537.6 eV, the median of seven published spectra, which span 1.1 eV. Lines are Gaussians, 1 eV wide at half height, and there are no vibrations or excitations of a second electron. Everything is for 528 to 548 eV. The edge is where the cross-section first reaches 0.25 Mb, the mean energy is weighted by it, and a peak is a maximum that stands out by 3% of the highest. An initial-state shift is the depth of r²SCAN's 1s level with no hole, less the mean in the perfect cell. For that, the levels of the half of the atoms that lie furthest from the defect are aligned with the perfect cell's. The O is the hydroxyl's, or at a vacancy the one within 4 Å whose level the vacancy changes most, up or down. It's compared with the O at the same site of the perfect film. A film's spectrum would be the mean over all its O. The initial-state shifts aren't corrected for the charged defect's periodic images or background. In, Ga and Zn count as bonded to O within 2.65, 2.35 and 2.5 Å, and to H within 2.45, 2.2 and 2.25, and H to O within 1.3.", "film's_making": "The film is modelled by 8 cubic, periodic and stoichiometric cells of 171 atoms, with no surface and no hydrogen of their own. A learned potential cooled each from a melt, at 10 K/ps from 1,900 to 700 K, at no pressure. r²SCAN relaxed the cells to zero pressure, though a cube keeps a shear stress of about 1 GPa, and aged them: it put a vacancy (neutral, and +2) or a proton at each O, or a hydride beside each metal atom, relaxed, undid that and relaxed again, and kept any form that was over 0.04 eV lower with no O–O or metal–metal bond. A wider search can still find lower ones. A sputtered or ALD film isn't made so, and its structure may differ.", "known_errors": "At three sites in r²SCAN with a whole hole, a 3×3×3 mesh in place of the four k-points changed the cross-section by 1% on average, and moved the edge and peaks by at most 0.1 eV, though a faint peak can come or go. No larger cell was tried, and no second code has repeated a spectrum.", "lab_check": "Six measured peaks of crystalline β-Ga₂O₃, In₂O₃ and Mg(OH)₂ were compared with our nearest ones. On the scale that we had fixed beforehand, from the highest peaks of ZnO and MgO, r²SCAN's with a whole hole were 1.0 eV off on average, or 30% of the peaks' spacing, which misses our bar of 15%. That matched different peaks of MgO, so after seeing the spectra we set the scale here on ZnO alone. On it the miss is 0.5 eV (15%) with a whole hole in either functional, which is no fresh test. Half a hole does as well on the oxides, but gives no separate first peak in the hydroxide. The heights weren't checked, and we found no measured spectrum of a film like these or of a defect.", "series": "O K edges: oxygen vacancies in amorphous In–Ga–Zn oxide (In:Ga:Zn = 1:2:1)", "cell": {"name": "cell 4, site 84", "atoms_with_no_defect": "In18 Ga36 Zn18 O99", "side_Å": 12.97, "film's_density_g/cm³": 5.66}, "charge": "+2", "metals_about_the_vacant_site_in_the_perfect_film": "Ga3", "atoms_within_4_Å_of_the_defect_or_described_below,_by_their_numbers_in_this_cell,_xyz_in_Å": "the vacant site: 0.00 0.00 0.00; Ga 34: -1.40 2.02 0.03; O 100: -0.25 2.11 1.43; Ga 35: -0.82 -2.47 0.45; O 98: 0.49 -2.19 1.58; Ga 53: 2.61 0.44 -1.02; O 123: 1.69 -0.52 -2.23; O 86: 2.01 2.06 -0.36; O 136: -2.49 -1.75 0.64; O 147: -0.46 -2.78 -1.32; O 151: -1.19 0.20 -2.91; O 110: -0.62 2.67 -1.57; O 167: -3.02 1.11 -0.06; O 159: 3.43 -0.56 0.24; Zn 63: -1.48 -1.68 -2.69; Zn 64: -3.31 -0.14 1.47; Ga 43: 1.51 2.85 1.65; O 168: 2.65 1.46 2.32; Ga 49: 1.46 3.11 -1.80; In 12: 0.60 0.36 -3.89; Zn 65: 1.41 -3.46 -1.37; O 102: -2.46 0.51 3.09", "about_this_form": ["The film doesn't go back once this defect is undone, so its changes include a lasting rearrangement."], "O": "atom 136", "is": "the most changed O within 4 Å", "neighbours_(and_how_many_O_each_metal_has)": "Ga at 1.83 Å (4 O), Ga at 1.85 Å (4 O), Zn at 1.99 Å (4 O)", "from_the_defect_Å": 3.11, "in_the_perfect_film": "Ga at 1.81 Å (4 O), Ga at 1.82 Å (4 O), Zn at 1.98 Å (4 O)", "moved_from_there_Å": 0.49, "initial-state_shift_in_r²SCAN_eV": 0.19, "of_which_the_change_from_the_perfect_film_eV": 0.33, "absorption_in_the_perfect_film": {"cross-section_in_Mb_at_every_0.5_eV_from_528_eV": {"r²SCAN, whole hole": "0.00 0.00 0.00 0.00 0.00 0.00 0.00 0.02 0.07 0.16 0.30 0.52 0.69 0.73 0.73 0.81 0.99 1.18 1.29 1.28 1.14 0.92 0.68 0.58 0.57 0.58 0.60 0.60 0.53 0.44 0.38 0.37 0.38 0.35 0.29 0.26 0.26 0.26 0.27 0.30 0.30", "r²SCAN, half a hole": "0.00 0.00 0.00 0.00 0.00 0.00 0.02 0.04 0.09 0.16 0.26 0.41 0.51 0.55 0.58 0.67 0.78 0.95 1.21 1.49 1.49 1.25 1.01 0.90 0.81 0.79 0.85 0.84 0.72 0.60 0.54 0.55 0.51 0.42 0.36 0.34 0.32 0.33 0.34 0.33 0.32", "LAK, whole hole": "0.00 0.00 0.00 0.00 0.00 0.00 0.01 0.03 0.08 0.18 0.33 0.53 0.66 0.69 0.73 0.85 1.02 1.18 1.24 1.21 1.07 0.85 0.64 0.55 0.55 0.56 0.57 0.58 0.51 0.42 0.37 0.37 0.36 0.33 0.29 0.26 0.25 0.25 0.27 0.29 0.30"}, "peaks_in_eV_(and_Mb)": {"r²SCAN, whole hole": "537.2 (1.30), 541.3 (0.61)", "r²SCAN, half a hole": "537.7 (1.54), 541.2 (0.86)", "LAK, whole hole": "537.0 (1.24)"}, "edge_eV": {"r²SCAN, whole hole": 532.84, "r²SCAN, half a hole": 532.96, "LAK, whole hole": 532.75}, "mean_energy_eV": {"r²SCAN, whole hole": 538.84, "r²SCAN, half a hole": 539.43, "LAK, whole hole": 538.79}}, "absorption_with_the_defect": {"cross-section_in_Mb_at_every_0.5_eV_from_528_eV": {"r²SCAN, whole hole": "0.00 0.00 0.00 0.00 0.00 0.00 0.01 0.05 0.13 0.29 0.59 0.87 0.86 0.79 0.74 0.73 0.82 0.94 1.15 1.19 1.02 0.78 0.58 0.51 0.54 0.62 0.63 0.56 0.47 0.39 0.41 0.46 0.45 0.40 0.33 0.27 0.24 0.23 0.25 0.26 0.27", "r²SCAN, half a hole": "0.00 0.00 0.00 0.00 0.00 0.00 0.02 0.06 0.12 0.24 0.46 0.69 0.76 0.71 0.67 0.72 0.75 0.89 1.17 1.40 1.35 1.05 0.82 0.71 0.74 0.85 0.86 0.75 0.61 0.56 0.60 0.60 0.57 0.49 0.40 0.33 0.29 0.30 0.30 0.30 0.30", "LAK, whole hole": "0.00 0.00 0.00 0.00 0.00 0.00 0.02 0.06 0.15 0.35 0.66 0.84 0.80 0.75 0.70 0.72 0.84 0.98 1.15 1.13 0.93 0.71 0.55 0.50 0.52 0.59 0.60 0.54 0.46 0.39 0.41 0.44 0.42 0.38 0.31 0.26 0.23 0.23 0.25 0.27 0.27"}, "peaks_in_eV_(and_Mb)": {"r²SCAN, whole hole": "533.7 (0.90), 537.3 (1.21), 540.8 (0.64), 543.6 (0.46)", "r²SCAN, half a hole": "533.9 (0.76), 537.7 (1.42), 540.7 (0.87), 543.3 (0.61)", "LAK, whole hole": "533.6 (0.85), 537.2 (1.18), 540.8 (0.61), 543.5 (0.44)"}, "edge_eV": {"r²SCAN, whole hole": 532.41, "r²SCAN, half a hole": 532.52, "LAK, whole hole": 532.29}, "mean_energy_eV": {"r²SCAN, whole hole": 538.61, "r²SCAN, half a hole": 539.14, "LAK, whole hole": 538.54}}, "change_from_the_perfect_film_eV": {"edge": {"r²SCAN, whole hole": -0.43, "r²SCAN, half a hole": -0.43, "LAK, whole hole": -0.46}, "mean energy": {"r²SCAN, whole hole": -0.23, "r²SCAN, half a hole": -0.29, "LAK, whole hole": -0.24}}, "run_times": ["r²SCAN ground state, with core levels and field gradients, in VASP, 2 runs (170 to 171 atoms): 1,063 to 1,137 s each on 16 vCPUs (AMD EPYC, Intel Xeon).", "r²SCAN single point with a core hole, and its absorption at that density, in VASP, 2 runs (170 to 171 atoms): 2,823 to 4,104 s each on 16 vCPUs (AMD EPYC).", "r²SCAN single point with half a core hole, and its absorption at that density, in VASP, 2 runs (170 to 171 atoms): 1,937 to 2,864 s each on 16 vCPUs (AMD EPYC).", "LAK single point with a core hole, and its absorption at that density, in VASP, 2 runs (170 to 171 atoms): 1,776 to 3,007 s each on 16 vCPUs (AMD EPYC).", "LAK ground state, with core levels and field gradients, in VASP, 2 runs (170 to 171 atoms): 567 to 698 s each on 16 vCPUs (Intel Xeon)."]}